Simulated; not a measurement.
{"material": "amorphous Ti₁₈Si₉Te₇₃ oxide", "family": "optical oxide films and glasses", "design": {"base": "Te", "second": "Ti", "second_percent": 18, "third": "Si", "third_percent": 9, "fourth": null, "fourth_percent": 0}, "nominal_atomic_percent": {"O": 66.67, "Si": 3.0, "Te": 24.33, "Ti": 6.0}, "method": "The learned potential PET-MAD-S 1.6 cooled 6 melts of about 100 atoms (starting temperature 2600 to 3100 K) at 58 to 69 K/ps, with its pressure corrected to DFT's, to 45% of their starting temperature, and then to 300 K in a few ps. r²SCAN+rVV10 then relaxed each glass's atoms and volume at 0 K. Springs kept the hot anions from pairing. So fast a quench leaves more disorder than a real glass has, and the composition may really crystallise or unmix. VASP then calculated the cells in r²SCAN+rVV10 at one k-point, without spin. A cell counts as relaxed if no force is over 0.15 eV/Å. A learned potential proposes how the ions follow a strain or a field, and directions in which it slides are pinned. That can leave one cell's modulus a fifth too high. The moduli are Voigt's averages, an upper bound. Neighbours are counted within 1.32 times the cation's usual distance to its three nearest anions, and their means are over the cations. The mean bond length averages each kind of bond's median. The formation energy is from the elements' crystals and molecules, whose runs had their own cutoff and k-meshes, with no correction. The electrons' responses are plain r²SCAN's. The spectrum is of independent electrons on a finer mesh, with the empty bands raised by HSE06's shift. Tauc's line is fitted where α is 30,000 to 200,000 per cm, and no gap is given where it ends well below the cells' lowest transitions. The index is at 633 nm, from ε∞ in a finite field, with that spectrum's dispersion.", "check_against_measurements": {"summary": "Against measurements on dense films and bulk glasses of oxides and oxynitrides, this method's mean error, and its root-mean-square error in a change, were: density 1% low and 5% (45 cases); Young's modulus 18% low and 21% (29 cases); index 1% high and 3% (34 cases); dielectric constant κ 3% low and 37% (76 cases); Tauc gap 13% low and 23% (31 cases, and 1 with no value). Over amorphous materials of all sorts, they were 1% high and 2% for 50 bond lengths, and 1% high and 13% for 53 coordination numbers. No formation energy or thermal conductivity was compared.", "properties": {"density": {"bar": "met", "least_change_taken_as_resolved": "12%"}, "Young's modulus": {"bar": "missed, with an error in a change of 21% (23% among films), against a bar of 11% and 64% for predicting no change", "least_change_taken_as_resolved": "26%"}, "refractive index": {"bar": "missed, with an error in a change of 4.1% among films, against a bar of 3.5% and 19% for predicting no change", "least_change_taken_as_resolved": "7%"}, "dielectric constant κ": {"bar": "missed, with an error in a change of 37% (45% among films), against a bar of 15% and 90% for predicting no change", "least_change_taken_as_resolved": "57%"}, "Tauc gap": {"bar": "missed, with an error in a change of 23%, against a bar of 9% and 39% for predicting no change", "least_change_taken_as_resolved": "26%"}, "mean bond length": {"bar": "missed, with an error in a change of 2.7% among films, against a bar of 2% and 22% for predicting no change", "least_change_taken_as_resolved": "4%"}, "mean coordination number": {"bar": "missed, with an error in a change of 13% (15% among films), against a bar of 10% and 69% for predicting no change", "least_change_taken_as_resolved": "17%"}}}, "density_g_per_cm3": {"mean": 4.992, "standard_error": 0.036, "cells": 6}, "youngs_modulus_gpa": {"mean": 47.216, "standard_error": 2.349, "cells": 6}, "refractive_index": {"mean": 2.166, "standard_error": 0.009, "cells": 4}, "static_dielectric_constant": {"mean": 22.618, "standard_error": 1.274, "cells": 4}, "tauc_gap_ev": {"mean": 3.501, "standard_error": 0.047, "cells": 4}, "mean_coordination": {"mean": 4.241, "standard_error": 0.034, "cells": 6}, "mean_bond_length_angstrom": {"mean": 1.916, "standard_error": 0.003, "cells": 6}, "formation_energy_ev_per_atom": {"mean": -1.648, "standard_error": 0.006, "cells": 6}, "reuss_lower_bound_on_youngs_modulus_gpa": 33.842, "neighbours": {"O": {"Si": {"number": 0.181, "median_distance_angstrom": 1.629}, "Te": {"number": 1.422, "median_distance_angstrom": 1.944}, "Ti": {"number": 0.518, "median_distance_angstrom": 1.94}}, "Si": {"O": {"number": 4.0, "median_distance_angstrom": 1.629}}, "Te": {"O": {"number": 3.903, "median_distance_angstrom": 1.944}}, "Ti": {"O": {"number": 5.722, "median_distance_angstrom": 1.94}}}, "spectrum": {"note": "Near and below the gap it includes the defect states that so fast a quench leaves.", "photon_energy_ev": [2.5, 3.0, 3.5, 4.0, 4.5, 5.0, 5.5, 6.0, 6.5], "epsilon_2": [0.0, 0.0, 0.01, 0.552, 1.799, 3.122, 4.359, 5.149, 5.409]}, "notes_on_the_results": {"remarks": ["HSE06's highest filled and lowest empty levels at Γ, which may be a defect's, lie 3.34, 3.60, 3.80, 3.63 eV apart in the cells. It puts the six levels on each side of the gap 0.98 eV further apart, on average, than r²SCAN does.", "Tauc's line is fitted to the cells' mean r²SCAN spectrum of independent electrons, raised by that much, where α is 30,000 to 200,000 cm⁻¹. α first reaches 10,000 cm⁻¹ at 3.75 eV and 100,000 cm⁻¹ at 4.30 eV.", "The cells' own indices are 2.163, 2.153, 2.192, 2.158, and those cells' mean density is 5.029 g/cm³."]}, "run_times": ["melt and quench on the learned potential PET-MAD-S 1.6 (with VASP's single points, to correct its pressure), 6 runs (99 to 102 atoms): 4,023 to 10,634 s each on 4 vCPUs (AMD EPYC, Intel Xeon).", "r²SCAN+rVV10 relaxation in VASP, 6 runs (99 to 102 atoms): 638 to 6,025 s each on 16 vCPUs (AMD EPYC, Intel Xeon).", "r²SCAN response to a field in VASP, 4 runs (99 to 102 atoms): 1,333 to 1,956 s each on 16 vCPUs (AMD EPYC, Intel Xeon).", "r²SCAN+rVV10 force constants in VASP, 4 runs (99 to 102 atoms): 480 to 849 s each on 16 vCPUs (AMD EPYC, Intel Xeon).", "r²SCAN+rVV10 elastic constants in VASP, 6 runs (99 to 102 atoms): 716 to 1,315 s each on 16 vCPUs (AMD EPYC, Intel Xeon).", "HSE06 levels in VASP, 4 runs (99 to 102 atoms): 132 to 246 s each on 16 vCPUs (AMD EPYC, Intel Xeon).", "r²SCAN optical spectrum in VASP, 4 runs (99 to 102 atoms): 394 to 888 s each on 16 vCPUs (AMD EPYC, Intel Xeon)."]}